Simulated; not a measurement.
{"material": "amorphous Ti₀.₆Nd₀.₄O₁.₈ on InGaP₂", "family": "amorphous insulators on silicon, germanium and other cubic channels", "design": {"channel": "InGaP2", "host": "Ti", "guest": "Nd", "share": 0.4, "nitrogen": 0}, "what": "one periodic stack of amorphous Ti₀.₆Nd₀.₄O₁.₈ and InGaP₂(001), with two interfaces", "formula": "Ga24In24Nd18Ti27O93P40", "method": "A stack is periodic, with two abrupt interfaces on InGaP₂(001), and has no native oxide, interlayer, hydrogen or fixed charge. Both of the channel's faces end in Ga and In. The insulator has just enough extra anions to take the electrons of the faces' cut bonds. The channel is an unstrained, ordered cell of eight atoms, and not a random alloy. The insulator was melted and quenched between the faces by the learned potential PET-MAD, with every mass set to 25 u, under restraints that keep the channel whole, its back bonds free of anions, the anions apart and the film unpolarised. Then r²SCAN relaxed it for up to about eight steps at one k-point, with the channel's inner planes held, and lined up the two sides by the potentials at their atoms. The insulator's edges are medians over 6 cells of the glass alone, which PET-MAD quenched and r²SCAN relaxed. They are from PBE0 with 1/ε∞ of exact exchange, in one snapshot of PET-MAD's zero-point and 300 K vibrations. The channel's edges are HSE06's at r²SCAN's lattice, with the valence edge raised as spin–orbit coupling raises r²SCAN's. The code is our DFT code, but for the channel's lattice and spin–orbit shift and the glass's ε∞, which are VASP's.", "check_against_measurements": {"summary": "This method failed its check, against internal photoemission from one group on 12 channels and photoemission from seven groups on silicon. Between channels, a change in the insulator's conduction edge over the channel's valence edge was 0.68 eV off (root mean square), where 0.5 was allowed and predicting no change gives 0.70. A change of insulator was 0.69 eV off for electrons, against 0.64, and 0.87 for holes, against 0.92. Without silica, both were about twice as far off as predicting no change. Against internal photoemission, the conduction edges of insulators other than silica lay 0.5 eV too low on silicon, on average, and 0.5 eV too high on germanium. Barriers for holes were 0.7 eV too high on average, and Al₂O₃'s and HfO₂'s on silicon 0.9 to 2.3 eV too high. Nine of the alloy channels weren't compared, SiGe among them. The channel's gap, which the barrier for electrons subtracts, is unchecked, as are the density, the permittivity and the bonds.", "properties": {}}, "known_limit": "Where our DFT code holds a lanthanide's 4f shell in the core, it uses pslibrary's PAW files with an added f projector. That projector was set by agreement with VASP, so a repeat in VASP isn't wholly independent.", "caveats": ["The potential feels no long-range field, and it sets where the ions near the interface end up, and so the interface's dipole. Melting eight pairs again in r²SCAN moved their mean barriers by up to 0.7 eV, and the standard errors leave that out.", "A stack has a gap if r²SCAN gives it over 0.3 eV at its one k-point. The others are averaged in, and the mean is unsound if they are the majority.", "The learned potential treated Nd as La. DFT has Nd with its 4f shell in the core, so the edges leave out any 4f levels.", "By our own rule, a cell is partly crystallised if its cations' strongest Bragg peak is over half a perfect crystal's. Glassy ones have 0.15 to 0.4 of it, and some lie between.", "The hybrid's gaps of these glasses can miss those of real films by about 2 eV either way. Silica's is 9.9 eV against a measured 8.9 (Afanas'ev and Stesmans, 2000)."], "this_stack": {"electron_barrier_ev": 0.977, "hole_barrier_ev": 2.319, "r2scan_gap_at_one_k_point_ev": 1.928}, "mean_of_all_stacks": {"electron_barrier_ev": 1.099, "hole_barrier_ev": 2.197, "percent_with_a_gap": 100.0}, "partly_crystallised": false, "strongest_bragg_peak_of_the_cations": 0.191, "mean_atom_of_the_channel_faces": {"bonds_to_insulator_anions": 2.188, "bonds_to_insulator_cations": 0.062, "bonds_along_the_face": 0.0, "share_with_under_four_bonds": 0.0}, "largest_force_left_ev_angstrom": 0.153, "quench_ps": 13.8, "structure_from_learned_potential": {"lattice_angstrom": [[11.355, 0.0, 0.0], [0.0, 11.355, 0.0], [0.0, 0.0, 32.059]], "sites_fractional": [["Ga", 0.9946, 0.0028, 0.4329], ["In", 0.2368, 0.2105, 0.445], ["Ga", 0.9983, 0.4807, 0.4331], ["In", 0.2007, 0.707, 0.4531], ["Ga", 0.5192, 0.0145, 0.4385], ["In", 0.7507, 0.2631, 0.4461], ["Ga", 0.5064, 0.5046, 0.4423], ["In", 0.7338, 0.7266, 0.4448], ["P", 0.1267, 0.3598, 0.3974], ["P", 0.3883, 0.1251, 0.3972], ["P", 0.1148, 0.8616, 0.4011], ["P", 0.375, 0.6305, 0.4049], ["P", 0.614, 0.3755, 0.3988], ["P", 0.8771, 0.1361, 0.3961], ["P", 0.6177, 0.8673, 0.3998], ["P", 0.8824, 0.6234, 0.3975], ["Ga", 0.0, 0.2499, 0.353], ["In", 0.2489, 0.9947, 0.3552], ["Ga", 0.9976, 0.7482, 0.3539], ["In", 0.2535, 0.5009, 0.3555], ["Ga", 0.5001, 0.2522, 0.3539], ["In", 0.7482, 0.9984, 0.3546], ["Ga", 0.4947, 0.7494, 0.3561], ["In", 0.748, 0.4981, 0.3535], ["P", 0.1144, 0.125, 0.3099], ["P", 0.3856, 0.375, 0.3099], ["P", 0.1144, 0.625, 0.3099], ["P", 0.3856, 0.875, 0.3099], ["P", 0.6144, 0.125, 0.3099], ["P", 0.8856, 0.375, 0.3099], ["P", 0.6144, 0.625, 0.3099], ["P", 0.8856, 0.875, 0.3099], ["Ga", 0.0, 0.0, 0.2656], ["In", 0.25, 0.25, 0.2656], ["Ga", 0.0, 0.5, 0.2656], ["In", 0.25, 0.75, 0.2656], ["Ga", 0.5, 0.0, 0.2656], ["In", 0.75, 0.25, 0.2656], ["Ga", 0.5, 0.5, 0.2656], ["In", 0.75, 0.75, 0.2656], ["P", 0.1144, 0.375, 0.2214], ["P", 0.3856, 0.125, 0.2214], ["P", 0.1144, 0.875, 0.2214], ["P", 0.3856, 0.625, 0.2214], ["P", 0.6144, 0.375, 0.2214], ["P", 0.8856, 0.125, 0.2214], ["P", 0.6144, 0.875, 0.2214], ["P", 0.8856, 0.625, 0.2214], ["Ga", 0.0, 0.25, 0.1771], ["In", 0.25, 0.0, 0.1771], ["Ga", 0.0, 0.75, 0.1771], ["In", 0.25, 0.5, 0.1771], ["Ga", 0.5, 0.25, 0.1771], ["In", 0.75, 0.0, 0.1771], ["Ga", 0.5, 0.75, 0.1771], ["In", 0.75, 0.5, 0.1771], ["P", 0.1144, 0.125, 0.1328], ["P", 0.3856, 0.375, 0.1328], ["P", 0.1144, 0.625, 0.1328], ["P", 0.3856, 0.875, 0.1328], ["P", 0.6144, 0.125, 0.1328], ["P", 0.8856, 0.375, 0.1328], ["P", 0.6144, 0.625, 0.1328], ["P", 0.8856, 0.875, 0.1328], ["Ga", 0.0016, 0.9982, 0.0856], ["In", 0.2526, 0.2463, 0.0899], ["Ga", 0.0007, 0.5002, 0.0887], ["In", 0.2458, 0.7532, 0.0862], ["Ga", 0.5073, 0.9953, 0.0893], ["In", 0.752, 0.2477, 0.0854], ["Ga", 0.5042, 0.4986, 0.089], ["In", 0.7558, 0.7486, 0.0878], ["P", 0.1284, 0.3832, 0.046], ["P", 0.3832, 0.1129, 0.0476], ["P", 0.1148, 0.8736, 0.0357], ["P", 0.3981, 0.6334, 0.0455], ["P", 0.6132, 0.3755, 0.0396], ["P", 0.8898, 0.1223, 0.0388], ["P", 0.6402, 0.8942, 0.045], ["P", 0.8898, 0.6204, 0.0426], ["Ga", 0.0248, 0.25, 0.004], ["In", 0.2538, 0.0104, 0.994], ["Ga", 0.9888, 0.746, 0.992], ["In", 0.298, 0.4774, 0.0054], ["Ga", 0.4844, 0.2406, 0.0029], ["In", 0.7864, 0.9816, 0.9842], ["Ga", 0.522, 0.7668, 0.0069], ["In", 0.7261, 0.5316, 0.9982], ["O", 0.366, 0.3235, 0.977], ["Nd", 0.6634, 0.1373, 0.7592], ["O", 0.8248, 0.2099, 0.8146], ["O", 0.6844, 0.9537, 0.5276], ["O", 0.6177, 0.5944, 0.4707], ["O", 0.1335, 0.4095, 0.6356], ["Nd", 0.5043, 0.1574, 0.6308], ["Ti", 0.6071, 0.665, 0.5301], ["O", 0.0688, 0.1991, 0.8836], ["O", 0.8639, 0.822, 0.9668], ["O", 0.385, 0.0806, 0.6992], ["O", 0.72, 0.3341, 0.891], ["O", 0.021, 0.6378, 0.5834], ["O", 0.8773, 0.3084, 0.6197], ["Ti", 0.4425, 0.1548, 0.838], ["O", 0.1865, 0.975, 0.8215], ["Nd", 0.861, 0.0818, 0.6239], ["Ti", 0.1731, 0.6014, 0.9136], ["O", 0.5519, 0.1411, 0.963], ["O", 0.879, 0.4789, 0.8262], ["O", 0.3344, 0.041, 0.9354], ["Nd", 0.3622, 0.9254, 0.7525], ["Ti", 0.8555, 0.9104, 0.5224], ["O", 0.1972, 0.7937, 0.7665], ["O", 0.9922, 0.3213, 0.9548], ["O", 0.6723, 0.4387, 0.7985], ["O", 0.3946, 0.7745, 0.7016], ["O", 0.8811, 0.9381, 0.4683], ["O", 0.557, 0.9304, 0.6415], ["O", 0.7709, 0.2261, 0.5114], ["O", 0.4512, 0.5349, 0.6838], ["O", 0.438, 0.1089, 0.7847], ["O", 0.4658, 0.4344, 0.863], ["O", 0.0977, 0.96, 0.9135], ["Nd", 0.1163, 0.18, 0.8118], ["O", 0.6635, 0.9543, 0.9315], ["Nd", 0.7277, 0.1303, 0.8837], ["O", 0.7128, 0.0702, 0.6837], ["O", 0.7938, 0.8804, 0.7561], ["O", 0.0611, 0.1599, 0.675], ["Ti", 0.6466, 0.1318, 0.525], ["O", 0.6247, 0.1105, 0.465], ["Ti", 0.3678, 0.621, 0.547], ["O", 0.0921, 0.1884, 0.5828], ["Ti", 0.8535, 0.3434, 0.7875], ["O", 0.7762, 0.5246, 0.5783], ["O", 0.4245, 0.4051, 0.4771], ["O", 0.1499, 0.8524, 0.602], ["Ti", 0.371, 0.6252, 0.7196], ["O", 0.7761, 0.3146, 0.7387], ["O", 0.0122, 0.391, 0.5513], ["O", 0.333, 0.6648, 0.5983], ["O", 0.1682, 0.8747, 0.6903], ["O", 0.52, 0.5492, 0.5529], ["Ti", 0.0643, 0.0108, 0.6952], ["O", 0.6967, 0.9822, 0.8312], ["O", 0.7578, 0.5149, 0.6627], ["Nd", 0.442, 0.6285, 0.8417], ["Nd", 0.6286, 0.4641, 0.724], ["Nd", 0.7251, 0.7301, 0.9173], ["O", 0.6597, 0.0971, 0.5867], ["O", 0.3202, 0.312, 0.6829], ["Nd", 0.337, 0.8607, 0.6353], ["O", 0.5701, 0.9483, 0.7353], ["O", 0.909, 0.0428, 0.5474], ["Ti", 0.0335, 0.3335, 0.602], ["Ti", 0.7427, 0.4167, 0.6199], ["O", 0.0716, 0.6719, 0.9495], ["Ti", 0.6366, 0.9111, 0.5834], ["Nd", 0.8385, 0.696, 0.6252], ["Ti", 0.3674, 0.8948, 0.5237], ["O", 0.6009, 0.3457, 0.6279], ["O", 0.4631, 0.9261, 0.5672], ["O", 0.2598, 0.2421, 0.5091], ["Nd", 0.3431, 0.4465, 0.627], ["O", 0.5188, 0.226, 0.531], ["Ti", 0.5024, 0.0022, 0.9411], ["O", 0.3536, 0.2639, 0.5853], ["Nd", 0.1173, 0.3383, 0.708], ["Ti", 0.7674, 0.5924, 0.818], ["Ti", 0.3772, 0.2185, 0.7255], ["Ti", 0.0716, 0.8981, 0.7907], ["Ti", 0.6161, 0.3992, 0.853], ["O", 0.4147, 0.9485, 0.4755], ["O", 0.9005, 0.3905, 0.4674], ["O", 0.778, 0.6202, 0.7573], ["O", 0.0092, 0.3253, 0.7719], ["Ti", 0.3867, 0.3306, 0.5249], ["O", 0.9372, 0.9537, 0.6745], ["O", 0.2772, 0.5163, 0.9429], ["O", 0.7397, 0.7787, 0.685], ["O", 0.0902, 0.1079, 0.4617], ["Ti", 0.1094, 0.7586, 0.5626], ["O", 0.4127, 0.8535, 0.8193], ["O", 0.6409, 0.7697, 0.8151], ["Nd", 0.9178, 0.5622, 0.5236], ["O", 0.8063, 0.5538, 0.941], ["O", 0.2611, 0.6953, 0.8783], ["Ti", 0.8483, 0.7401, 0.7282], ["O", 0.2448, 0.7442, 0.5198], ["O", 0.6606, 0.5686, 0.8624], ["O", 0.5815, 0.233, 0.835], ["O", 0.3097, 0.4704, 0.549], ["O", 0.6149, 0.6683, 0.9754], ["O", 0.0754, 0.5833, 0.4708], ["O", 0.4433, 0.5933, 0.768], ["O", 0.1163, 0.4711, 0.8874], ["Ti", 0.2492, 0.1331, 0.5743], ["O", 0.1284, 0.1437, 0.9728], ["O", 0.447, 0.8801, 0.9738], ["Nd", 0.2382, 0.3121, 0.9173], ["O", 0.2043, 0.6006, 0.7114], ["O", 0.9667, 0.6926, 0.6893], ["Ti", 0.7958, 0.8622, 0.8117], ["O", 0.4672, 0.738, 0.5172], ["O", 0.5315, 0.2746, 0.729], ["O", 0.2379, 0.2389, 0.7558], ["O", 0.4916, 0.0314, 0.8748], ["O", 0.6369, 0.7483, 0.5796], ["O", 0.8746, 0.0819, 0.9325], ["Ti", 0.0341, 0.0962, 0.9257], ["Nd", 0.9121, 0.4254, 0.9033], ["Nd", 0.2713, 0.9032, 0.8831], ["O", 0.9435, 0.9299, 0.8236], ["O", 0.769, 0.7256, 0.5093], ["O", 0.3081, 0.0621, 0.6184], ["O", 0.2542, 0.0073, 0.5381], ["O", 0.7929, 0.8957, 0.6019], ["O", 0.0641, 0.0224, 0.7538], ["Nd", 0.9848, 0.209, 0.5128], ["O", 0.8414, 0.7209, 0.8426], ["O", 0.5256, 0.7895, 0.8878], ["Ti", 0.6518, 0.923, 0.6893], ["Ti", 0.1142, 0.7367, 0.7189], ["Ti", 0.5539, 0.8804, 0.8434], ["O", 0.9902, 0.7696, 0.7598], ["O", 0.3032, 0.2162, 0.8534], ["O", 0.9865, 0.8097, 0.531]]}, "structure_after_r2scan": {"lattice_angstrom": [[11.355, 0.0, 0.0], [0.0, 11.355, 0.0], [0.0, 0.0, 32.059]], "sites_fractional": [["Ga", 0.9771, 0.9968, 0.4401], ["In", 0.2226, 0.2014, 0.449], ["Ga", 0.9972, 0.4834, 0.4361], ["In", 0.1954, 0.703, 0.4538], ["Ga", 0.5158, 0.0101, 0.4395], ["In", 0.7417, 0.2595, 0.4461], ["Ga", 0.5102, 0.5131, 0.4457], ["In", 0.7521, 0.7512, 0.4526], ["P", 0.124, 0.3588, 0.3998], ["P", 0.3819, 0.1256, 0.4001], ["P", 0.1066, 0.864, 0.4044], ["P", 0.3741, 0.6324, 0.4064], ["P", 0.6093, 0.3787, 0.4001], ["P", 0.8739, 0.1338, 0.398], ["P", 0.6185, 0.865, 0.4016], ["P", 0.8798, 0.627, 0.4005], ["Ga", 0.9987, 0.2487, 0.3542], ["In", 0.2457, 0.9925, 0.357], ["Ga", 0.9963, 0.7475, 0.3552], ["In", 0.2534, 0.4994, 0.3569], ["Ga", 0.4966, 0.2513, 0.3551], ["In", 0.7462, 0.9965, 0.3553], ["Ga", 0.495, 0.7494, 0.3569], ["In", 0.7483, 0.5001, 0.3551], ["P", 0.1144, 0.125, 0.3099], ["P", 0.3856, 0.375, 0.3099], ["P", 0.1144, 0.625, 0.3099], ["P", 0.3856, 0.875, 0.3099], ["P", 0.6144, 0.125, 0.3099], ["P", 0.8856, 0.375, 0.3099], ["P", 0.6144, 0.625, 0.3099], ["P", 0.8856, 0.875, 0.3099], ["Ga", 0.0, 0.0, 0.2656], ["In", 0.25, 0.25, 0.2656], ["Ga", 0.0, 0.5, 0.2656], ["In", 0.25, 0.75, 0.2656], ["Ga", 0.5, 0.0, 0.2656], ["In", 0.75, 0.25, 0.2656], ["Ga", 0.5, 0.5, 0.2656], ["In", 0.75, 0.75, 0.2656], ["P", 0.1144, 0.375, 0.2214], ["P", 0.3856, 0.125, 0.2214], ["P", 0.1144, 0.875, 0.2214], ["P", 0.3856, 0.625, 0.2214], ["P", 0.6144, 0.375, 0.2214], ["P", 0.8856, 0.125, 0.2214], ["P", 0.6144, 0.875, 0.2214], ["P", 0.8856, 0.625, 0.2214], ["Ga", 0.0, 0.25, 0.1771], ["In", 0.25, 0.0, 0.1771], ["Ga", 0.0, 0.75, 0.1771], ["In", 0.25, 0.5, 0.1771], ["Ga", 0.5, 0.25, 0.1771], ["In", 0.75, 0.0, 0.1771], ["Ga", 0.5, 0.75, 0.1771], ["In", 0.75, 0.5, 0.1771], ["P", 0.1144, 0.125, 0.1328], ["P", 0.3856, 0.375, 0.1328], ["P", 0.1144, 0.625, 0.1328], ["P", 0.3856, 0.875, 0.1328], ["P", 0.6144, 0.125, 0.1328], ["P", 0.8856, 0.375, 0.1328], ["P", 0.6144, 0.625, 0.1328], ["P", 0.8856, 0.875, 0.1328], ["Ga", 0.9996, 0.0003, 0.085], ["In", 0.2533, 0.2453, 0.0887], ["Ga", 0.0015, 0.4998, 0.088], ["In", 0.2447, 0.7542, 0.0855], ["Ga", 0.5058, 0.9958, 0.0881], ["In", 0.7494, 0.2493, 0.0838], ["Ga", 0.5049, 0.4962, 0.0878], ["In", 0.7572, 0.7475, 0.0878], ["P", 0.1282, 0.3826, 0.0445], ["P", 0.3796, 0.1105, 0.0443], ["P", 0.1101, 0.8767, 0.0358], ["P", 0.3972, 0.631, 0.0451], ["P", 0.6084, 0.3715, 0.0354], ["P", 0.8879, 0.1228, 0.037], ["P", 0.6436, 0.8956, 0.0454], ["P", 0.8889, 0.6195, 0.0415], ["Ga", 0.0248, 0.2498, 0.0019], ["In", 0.2431, 0.0122, 0.9904], ["Ga", 0.9797, 0.7544, 0.992], ["In", 0.3004, 0.473, 0.0036], ["Ga", 0.4759, 0.2322, 0.9957], ["In", 0.7784, 0.9879, 0.9806], ["Ga", 0.5278, 0.7619, 0.009], ["In", 0.7278, 0.5306, 0.9954], ["O", 0.3559, 0.3199, 0.9719], ["Nd", 0.6394, 0.1419, 0.7619], ["O", 0.803, 0.2072, 0.8164], ["O", 0.6578, 0.9557, 0.5289], ["O", 0.6258, 0.5977, 0.4749], ["O", 0.1217, 0.4128, 0.6372], ["Nd", 0.4855, 0.1582, 0.6382], ["Ti", 0.6019, 0.6557, 0.5328], ["O", 0.0365, 0.2332, 0.8775], ["O", 0.8552, 0.8258, 0.9653], ["O", 0.3543, 0.0795, 0.7022], ["O", 0.6944, 0.3398, 0.8909], ["O", 0.988, 0.6587, 0.5762], ["O", 0.8601, 0.3008, 0.6236], ["Ti", 0.4222, 0.168, 0.8377], ["O", 0.166, 0.9832, 0.8136], ["Nd", 0.8182, 0.0895, 0.6241], ["Ti", 0.1595, 0.6117, 0.9138], ["O", 0.5372, 0.1287, 0.9559], ["O", 0.8382, 0.4711, 0.8243], ["O", 0.321, 0.9999, 0.931], ["Nd", 0.3407, 0.9273, 0.7535], ["Ti", 0.8393, 0.9207, 0.5317], ["O", 0.1698, 0.805, 0.7598], ["O", 0.9902, 0.3187, 0.9519], ["O", 0.6099, 0.4804, 0.798], ["O", 0.3726, 0.7814, 0.7019], ["O", 0.8552, 0.9242, 0.4712], ["O", 0.5408, 0.9351, 0.6441], ["O", 0.7553, 0.2412, 0.512], ["O", 0.4291, 0.5322, 0.6901], ["O", 0.4146, 0.114, 0.7854], ["O", 0.4419, 0.4478, 0.8673], ["O", 0.0683, 0.9955, 0.9008], ["Nd", 0.1067, 0.1815, 0.8112], ["O", 0.6621, 0.9496, 0.9283], ["Nd", 0.6926, 0.1368, 0.8826], ["O", 0.6893, 0.0759, 0.6864], ["O", 0.762, 0.8764, 0.7507], ["O", 0.0536, 0.1882, 0.6701], ["Ti", 0.6361, 0.1371, 0.5253], ["O", 0.6196, 0.1096, 0.4662], ["Ti", 0.3633, 0.6187, 0.5512], ["O", 0.0914, 0.185, 0.5814], ["Ti", 0.8439, 0.335, 0.7881], ["O", 0.7586, 0.5209, 0.5798], ["O", 0.4201, 0.4211, 0.4808], ["O", 0.1566, 0.8404, 0.6], ["Ti", 0.3407, 0.634, 0.7206], ["O", 0.7481, 0.3188, 0.7437], ["O", 0.9924, 0.3854, 0.5598], ["O", 0.3391, 0.6593, 0.6037], ["O", 0.1478, 0.8861, 0.6838], ["O", 0.5124, 0.54, 0.5558], ["Ti", 0.057, 0.0322, 0.6876], ["O", 0.6757, 0.9887, 0.8267], ["O", 0.7443, 0.5158, 0.6647], ["Nd", 0.4312, 0.6424, 0.8414], ["Nd", 0.6103, 0.4614, 0.7214], ["Nd", 0.7162, 0.7332, 0.9161], ["O", 0.6311, 0.0961, 0.5896], ["O", 0.3068, 0.3105, 0.6835], ["Nd", 0.3301, 0.8611, 0.6354], ["O", 0.5454, 0.9547, 0.7381], ["O", 0.8686, 0.0695, 0.5492], ["Ti", 0.0252, 0.3166, 0.609], ["Ti", 0.7304, 0.4142, 0.623], ["O", 0.0752, 0.7013, 0.9491], ["Ti", 0.6108, 0.911, 0.5827], ["Nd", 0.8118, 0.698, 0.6193], ["Ti", 0.3548, 0.8878, 0.5232], ["O", 0.591, 0.3445, 0.6352], ["O", 0.4449, 0.9067, 0.5701], ["O", 0.2571, 0.2472, 0.5118], ["Nd", 0.3284, 0.4483, 0.629], ["O", 0.5091, 0.2292, 0.5295], ["Ti", 0.4937, 0.9779, 0.9368], ["O", 0.3547, 0.2697, 0.5882], ["Nd", 0.1134, 0.3512, 0.7094], ["Ti", 0.7339, 0.5954, 0.8148], ["Ti", 0.3586, 0.2198, 0.7277], ["Ti", 0.0494, 0.9104, 0.781], ["Ti", 0.5887, 0.415, 0.8541], ["O", 0.4141, 0.9364, 0.4759], ["O", 0.9038, 0.3888, 0.471], ["O", 0.7552, 0.6204, 0.7537], ["O", 0.995, 0.3178, 0.7705], ["Ti", 0.3816, 0.3399, 0.5269], ["O", 0.9262, 0.9783, 0.6693], ["O", 0.2578, 0.5186, 0.943], ["O", 0.7186, 0.7847, 0.6797], ["O", 0.0711, 0.108, 0.4685], ["Ti", 0.0942, 0.7696, 0.5585], ["O", 0.3853, 0.8679, 0.822], ["O", 0.606, 0.7723, 0.8142], ["Nd", 0.8995, 0.5426, 0.5254], ["O", 0.8103, 0.5581, 0.9383], ["O", 0.2507, 0.7, 0.8776], ["Ti", 0.8234, 0.7385, 0.7222], ["O", 0.2376, 0.7455, 0.5205], ["O", 0.6427, 0.5794, 0.8655], ["O", 0.5579, 0.2515, 0.8311], ["O", 0.296, 0.4725, 0.5531], ["O", 0.6155, 0.6676, 0.9744], ["O", 0.0658, 0.5875, 0.4755], ["O", 0.3831, 0.6211, 0.7734], ["O", 0.0877, 0.4876, 0.8887], ["Ti", 0.2499, 0.1392, 0.5726], ["O", 0.124, 0.1477, 0.9667], ["O", 0.4559, 0.8792, 0.9778], ["Nd", 0.2097, 0.3286, 0.9159], ["O", 0.1774, 0.6075, 0.7073], ["O", 0.9428, 0.7001, 0.6819], ["Ti", 0.7737, 0.8666, 0.8071], ["O", 0.462, 0.7274, 0.519], ["O", 0.5142, 0.2714, 0.7274], ["O", 0.2272, 0.2586, 0.7593], ["O", 0.4871, 0.0507, 0.872], ["O", 0.6224, 0.7464, 0.583], ["O", 0.8504, 0.1057, 0.9291], ["Ti", 0.0087, 0.1263, 0.9202], ["Nd", 0.8918, 0.4168, 0.8998], ["Nd", 0.2348, 0.9034, 0.8768], ["O", 0.9205, 0.933, 0.8151], ["O", 0.7738, 0.7238, 0.5178], ["O", 0.3059, 0.0637, 0.6172], ["O", 0.258, 0.0128, 0.5364], ["O", 0.786, 0.8962, 0.5936], ["O", 0.0481, 0.0398, 0.746], ["Nd", 0.9674, 0.2208, 0.5162], ["O", 0.8116, 0.7273, 0.8379], ["O", 0.5107, 0.8144, 0.8906], ["Ti", 0.6318, 0.9267, 0.6931], ["Ti", 0.0883, 0.7479, 0.7102], ["Ti", 0.5328, 0.8925, 0.8421], ["O", 0.9659, 0.782, 0.751], ["O", 0.2795, 0.2213, 0.8558], ["O", 0.9924, 0.8678, 0.5341]]}, "definitions": "The barrier for holes is the channel's valence edge less the insulator's, and that for electrons is the insulator's conduction edge less the channel's. By our own rule, the glass's valence edge passes over one filled level for every 20 anions, which in oxides usually puts it 0.2 to 0.7 eV under the highest, and with nitrogen can put it further. Its conduction edge passes over up to as many empty levels that are spread over fewer than ten atoms.", "run_times": ["r²SCAN and HSE06 on the channel's crystal in our DFT code (8 atoms): 85 s on 16 vCPUs (Intel Xeon).", "melt, quench and vibrations of the glass with PET-MAD, 6 runs (98 atoms): 1,600 to 2,170 s each on 4 vCPUs (AMD EPYC).", "r²SCAN relaxation of the glass in our DFT code, 6 runs (98 atoms): 562 to 1,121 s each on 16 vCPUs (Intel Xeon).", "levels of the glass in our DFT code, once with HSE06 and twice with dielectric-dependent PBE0, 6 runs (98 atoms): 408 to 662 s each on 16 vCPUs (Intel Xeon).", "melt and quench of the insulator on the channel with PET-MAD, 10 runs (226 atoms): 522 to 1,366 s each on 16 vCPUs (AMD EPYC, Intel Xeon).", "r²SCAN relaxation of the stack in our DFT code, 10 runs (226 atoms): 330 to 969 s each on 16 vCPUs (AMD EPYC, Intel Xeon)."]}